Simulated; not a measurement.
{"formula": "C24H24Cl2CuN8O10", "space_group": "P-1", "property": "refractive index and optical absorption", "method": {"name": "r²SCAN+rVV10 by independent particles, moved to HSE06's gap, without excitons, local fields, phonons or spin–orbit coupling", "program": "dft", "known_error": "We have no test on magnets, and in our tests on 54 other crystals with direct gaps over 1.2 eV, it missed the refractive index measured below the gap by 3% on average."}, "notes": ["In a magnet one shift for all transitions is crude, and those within an ion's own shell, which colour many such crystals, are missing. Local fields, which are strong in a molecule or a molecular ion, would lower the index most along its bonds, and can halve the birefringence, though they hardly changed a carbonate's.", "The onsets share the error of HSE06's gap. In our tests on nine magnetic oxides of copper, HSE06's gap was always wider than the measured one, by 1.4 eV on average.", "Coordinates of k are in the reciprocal axes of the conventional cell.", "The remaining notes are on the crystal's structure and ground state.", "Without a U, the gap in r²SCAN+rVV10 of a compound with moments on an open d shell can be several times too narrow.", "r²SCAN+rVV10 can choose the wrong magnetic order, or give one to a crystal that really has none."], "caution": "The crystal's structure or ground state is in some doubt; see the notes after the results.", "structure": {"cell": {"a": 7.536, "b": 7.578, "c": 12.305, "alpha": 88.35, "beta": 83.86, "gamma": 75.53}, "sites": [["Cu", "1a", 0, 0, 0], ["C", "2i", 0.0131, 0.4073, 0.7748], ["C", "2i", 0.0179, 0.4231, 0.2782], ["C", "2i", 0.0741, 0.5871, 0.6207], ["C", "2i", 0.136, 0.1162, 0.798], ["C", "2i", 0.1958, 0.4298, 0.5717], ["C", "2i", 0.2261, 0.2656, 0.6231], ["C", "2i", 0.2338, 0.9261, 0.7967], ["C", "2i", 0.2645, 0.6612, 0.9002], ["C", "2i", 0.3527, 0.1959, 0.0391], ["C", "2i", 0.3648, 0.8368, 0.715], ["C", "2i", 0.3975, 0.5639, 0.8226], ["C", "2i", 0.4477, 0.6536, 0.729], ["O", "2i", 0.1036, 1.0041, 0.3361], ["O", "2i", 0.2385, 0.0815, 0.0826], ["O", "2i", 0.253, 0.6993, 0.3755], ["O", "2i", 0.3568, 0.942, 0.4423], ["O", "2i", 0.4049, 0.8749, 0.253], ["N", "2i", 0.0188, 0.1822, 0.884], ["N", "2i", 0.0578, 0.6397, 0.1281], ["N", "2i", 0.1365, 0.2556, 0.7252], ["N", "2i", 0.1855, 0.8381, 0.8883], ["H", "2i", 0.0547, 0.7161, 0.5778], ["H", "2i", 0.1094, 0.305, 0.2374], ["H", "2i", 0.2188, 0.5987, 0.9749], ["H", "2i", 0.2663, 0.4393, 0.4914], ["H", "2i", 0.308, 0.3314, 0.0762], ["H", "2i", 0.2928, 0.0117, 0.1439], ["H", "2i", 0.3163, 0.1433, 0.5878], ["H", "2i", 0.3425, 0.2099, 0.9512], ["H", "2i", 0.4038, 0.9068, 0.6423], ["H", "2i", 0.4967, 0.1366, 0.0512], ["H", "2i", 0.4604, 0.4207, 0.8346], ["H", "2i", 0.4495, 0.4203, 0.3326], ["Cl", "2i", 0.2781, 0.88, 0.3529]], "relaxed_in": "r²SCAN+rVV10", "starting_structure": "a measured one from the Crystallography Open Database"}, "values": {"refractive_index_at_long_wavelengths": 1.76, "electronic_permittivity": 3.11, "refractive_index_at_589_nm": 1.81, "refractive_index_at_589_nm_by_polarisation": {"at 30° from a": 1.52, "at 37° from c": 1.88, "at 27° from b": 2.01}, "birefringence_at_long_wavelengths": 0.427, "birefringence_at_589_nm": 0.496, "abbe_number": 20, "onset_of_direct_absorption_at_1_per_μm_eV": 4.09, "onset_above_band_gap_eV": 0.8, "onset_of_direct_absorption_at_10_per_μm_eV": 4.15, "direct_absorption_at_589_nm_per_μm": 0, "efficiency_of_an_ideal_solar_cell_0.5_μm_thick_by_direct_absorption_percent": 0.0}, "ground_state": {"method": "r²SCAN+rVV10", "program": "dft", "energy_above_hull_meV_per_atom": 493, "magnetic_order": "ferromagnetic", "kind_of_order_is_decided_in_this_method": false}, "notes_on_the_results": {"notes": ["Every transition is moved up by 1.43 eV, which makes the least direct gap 3.37 eV, as in HSE06. The band gap in HSE06 is 3.28 eV, and without a phonon or the flip of a spin nothing is absorbed between the two.", "The transition across r²SCAN+rVV10's least direct gap, at the zone-boundary point k = (0.5, 0.5, 0.5), is forbidden or nearly so: its Kane energy 2|p|²/m is under 0.01 eV. The first transition at that point whose mean Kane energy is 1 eV or more lies 0.91 eV higher.", "Direct absorption that is under 1 per μm, but can still matter in a thick piece, begins at the least direct gap of 3.37 eV.", "Some polarisation reaches 1 per μm at 4.07 eV, and at 4.19 eV all of them do, a spread of 0.12 eV. The first polarisation lies at 52° from a and the last at 14° from c, 79° apart.", "Up to 10 eV, the mean ε₂, smoothed by 0.1 eV, has 6 peaks, of which the lowest in energy and the most prominent are 3.3 at 4.5 eV, 3.1 at 5.2 eV, 2.7 at 6.3 eV and 2.9 at 6.7 eV.", "The remaining notes are on the crystal's structure and ground state.", "The magnetic order is undecided, since the lowest states are too close to rank with confidence. The spins lie 7.5 Å or more apart and hardly couple, so they would be paramagnetic at all but the lowest temperatures."]}, "run_times": {"this_property": ["HSE06 single point with band energies (69 atoms, 12 k-points, bands at 6 k-points, spin-polarised): 91 s on 32 vCPUs (Intel Xeon).", "r²SCAN+rVV10 single point with independent-particle optics (69 atoms, 64 k-points, 292 bands, k·p interpolation between the k-points, spin-polarised): 6.0 min on 16 vCPUs (Intel Xeon).", "r²SCAN+rVV10 single point with independent-particle optics (69 atoms, 64 k-points, 1 k-point for the optics, 89 empty bands, spin-polarised): 4.0 min on 16 vCPUs (Intel Xeon).", "Together these used 3.5 vCPU-hours."]}}